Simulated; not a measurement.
{"formula": "Ca3Ni4Ge2", "space_group": "C2/m", "property": "orbital make-up of the electronic states", "method": {"name": "r²SCAN, with Löwdin's projections of the states", "program": "our DFT code", "known_error": "In our tests on 61 crystals, our DFT code and VASP agreed within 0.05 eV on a centre and 1 point on a share nine times in ten, but another choice of orbitals often changes a share by 10 to 60% of itself, and typically moves a centre by 0.1 eV, or by 0.3 for an early metal's d and 0.7 for a metal's p."}, "notes": ["Our DFT code projects the states on free atoms' orbitals, made orthogonal by Löwdin's method, and our own script averages over energy, so counts and shares are approximate.", "A shell's centre is the mean energy of the middle 80% of its filled states, over all its element's atoms, and its marks are the means around their 10% and 90% points. Its count includes its share of the bonds, so a formally empty shell has one too.", "Energies are from the Fermi level, and states are counted down to −12 eV, or −17 for Ge 4s and Ge 4p. A shell may have gaps between its marks, so its centre is a mean and needn't be a level. Weight in a distant band can pull a mark far out, and the centre too.", "Densities of states are of both spins, and are converged to about 5%, except beside narrow peaks and in dips. Those at the Fermi level are averaged over about 0.1 eV, so beside a steep edge they take in its tail.", "The rest of the states lies in shells that aren't named, such as most elements' outer s, or in no orbital, as between the atoms. Most metals' empty p shells aren't projected on, so their neighbours' counts and shares take in part of that weight.", "The empty d shell of Ca is projected on for the shares, and not for the counts.", "The d shell of Ca is wide enough to take in part of the neighbours' states, so its weight at the Fermi level can be too high."], "structure": {"cell": {"a": 10.197, "b": 4.077, "c": 8.093, "beta": 103.13}, "sites": [["Ca", "2a", 0, 0, 0], ["Ca", "4i", 0.3799, 0, 0.6163], ["Ni", "4i", 0.0931, 0, 0.6408], ["Ni", "4i", 0.2594, 0, 0.9167], ["Ge", "4i", 0.3176, 0, 0.22]], "relaxed_in": "r²SCAN", "starting_structure": "a calculated one from the Alexandria database"}, "values": {"filled_shells": {"Ni 3d": {"electrons_per_atom": 9.0, "centre_eV": -1.8, "lower_mark_eV": -3.2, "upper_mark_eV": -0.9}, "Ge 4s": {"electrons_per_atom": 1.6, "centre_eV": -9.22, "lower_mark_eV": -10.3, "upper_mark_eV": -4.6}, "Ge 4p": {"electrons_per_atom": 3.7, "centre_eV": -3.3, "lower_mark_eV": -5.2, "upper_mark_eV": -0.7}}, "states_at_the_fermi_level_per_eV_per_atom": 0.5, "mean_states_per_eV_per_atom_in_ranges_from_the_fermi_level": {"−1.5 to 0 eV": 1.21, "−0.3 to 0 eV": 0.45, "0 to 0.3 eV": 0.55, "0 to 1.5 eV": 0.55}, "shares_at_the_fermi_level_percent": {"Ni 3d": 51, "Ge 4p": 20, "Ca 3d": 15, "Ge 4s": 1, "the rest": 13}, "states_at_the_fermi_level_per_eV_per_atom_of_its_element": {"Ca 3d": 0.22, "Ni 3d": 0.57, "Ge 4s": 0.025, "Ge 4p": 0.45}}, "ground_state": {"method": "r²SCAN", "program": "our DFT code", "energy_above_hull_meV_per_atom": 18, "magnetic_order": "none"}, "notes_on_the_results": {"notes": ["Within 1.5 eV of the Fermi level the density of states, per eV and atom and averaged over about 0.1 eV, is highest (3.44) at the lower end of that range. Within 1.5 eV of the Fermi level it is lowest (0.35) at +0.55 eV."]}, "run_times": {"this_property": ["Our DFT code, r²SCAN single point with density of states, 2 runs (9 atoms, 500 k-points, 2,601-point k-mesh for the density of states): 49 to 51 s each on 16 vCPUs (AMD EPYC).", "Of these, the runs added for the analysis of the shells (methods run: r²SCAN) used 14 vCPU-minutes.", "Of these, the runs added for the analysis of the Fermi level (methods run: r²SCAN) used 13 vCPU-minutes.", "A calculation may also rest on runs that weren't added for it."]}}